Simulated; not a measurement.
{"formula": "Y3Ni8Cu", "space_group": "R3m", "property": "electric field gradients and quadrupole couplings", "method": {"name": "r²SCAN", "program": "our DFT code", "known_error": "In our tests on 74 crystals, none a known magnet or with a U, 83 quadrupole couplings lay typically 10% from the measured ones, but small ones can be far off, and in four salts with nearly degenerate d orbitals Fe's Mössbauer splittings were mostly 1.6 to 3 times too large."}, "notes": ["The gradients are for atoms at rest. Vzz is the tensor's principal value of largest size. A coupling is the size of eQVzz/h, for the isotope's tabulated quadrupole moment Q (Stone, IAEA, INDC(NDS)-0833, 2021). A site's number counts its element's sites in the structure's order.", "The gradient at Ni1, Ni2, Ni3 and Ni4 is less sure than the known error says. In our repeats of gradients over 0.3 × 10²¹ V/m² that passed our other checks, our DFT code's and VASP's sizes differed by over a quarter at 17 of 48 sites of Ni and 12 of 44 of Ir, against 4% of all others.", "The gradients are those of the magnetic state, whose order, uneven filling of the orbitals or slight distortion can give a site a gradient or an asymmetry that the structure's symmetry forbids. Where it makes a site's atoms differ, the largest is given. An NQR line leaves out the hyperfine field of that order, which would split it."], "caution": "Some of these results are doubtful; see the notes after them.", "values": {"sites": {"Y1": {"Vzz_1e21_V_per_m2": 4.19, "asymmetry": 0.0}, "Y2": {"Vzz_1e21_V_per_m2": 0.1, "asymmetry": 0.0}, "Y3": {"Vzz_1e21_V_per_m2": -0.01}, "Ni1": {"Vzz_1e21_V_per_m2": -0.58, "asymmetry": 0.0, "isotope": "61Ni", "quadrupole_coupling_size_MHz": 2.29, "highest_NQR_line_MHz": 1.15}, "Ni2": {"Vzz_1e21_V_per_m2": -3.78, "asymmetry": 0.0, "isotope": "61Ni", "quadrupole_coupling_size_MHz": 14.8, "highest_NQR_line_MHz": 7.41}, "Ni3": {"Vzz_1e21_V_per_m2": 3.02, "asymmetry": 0.97, "isotope": "61Ni", "quadrupole_coupling_size_MHz": 11.8, "highest_NQR_line_MHz": 6.78}, "Ni4": {"Vzz_1e21_V_per_m2": -3.2, "asymmetry": 0.61, "isotope": "61Ni", "quadrupole_coupling_size_MHz": 12.5, "highest_NQR_line_MHz": 6.65}, "Cu": {"Vzz_1e21_V_per_m2": -0.58, "asymmetry": 0.0, "Vzz_axis": "along c (towards a neighbouring Y)", "isotope": "63Cu", "quadrupole_coupling_size_MHz": 3.08, "highest_NQR_line_MHz": 1.54}}}, "structure": {"cell": {"a": 4.927, "c": 24.247}, "sites": [["Y", "3a", 0, 0, 0], ["Y", "3a", 0, 0, 0.1303], ["Y", "3a", 0, 0, 0.5191], ["Ni", "3a", 0, 0, 0.3192], ["Ni", "3a", 0, 0, 0.8197], ["Ni", "9b", 0.1684, 0.8316, 0.4015], ["Ni", "9b", 0.1687, 0.8313, 0.9041], ["Cu", "3a", 0, 0, 0.6392]], "relaxed_in": "r²SCAN", "starting_structure": "a calculated one from the Alexandria database"}, "ground_state": {"method": "r²SCAN", "program": "our DFT code", "energy_above_hull_meV_per_atom": 33, "magnetic_order": "ferromagnetic", "kind_of_order_is_decided_in_this_method": false}, "notes_on_the_results": {"notes": ["By Löwdin's projections, Cu's d orbitals hold 9.75 electrons, and dxy + dx²−y² − (dxz + dyz)/2 − dz² is +0.01, with z along the axis of Vzz. These counts move charge from anions to cations, so they compare only between sites with like neighbours, and to about 0.03 electron. A positive imbalance makes Vzz more positive, but uneven p orbitals, which aren't counted, often outweigh it.", "At Y1, Y2, Y3, Ni1, Ni2, Ni3 and Ni4, a coarser mesh of k-points may change the gradient by up to a quarter, or by 0.04 × 10²¹ V/m² where it is small.", "At Y3 the asymmetry comes out as 0.00. Only Vzz is given as a value, and it shows only that the gradient is near zero, since in a metal so small a one may be mostly the k-mesh's noise.", "Where the asymmetry is near 1, Vzz's sign and axis say little.", "The remaining notes are on the crystal's structure and ground state.", "The magnetic order is undecided, since the lowest states are too close to rank with confidence. DFT often gives a metal weak moments that the real one lacks, so this one's may not be real."]}, "run_times": {"this_property": ["Our DFT code, r²SCAN single point with electric field gradients, 2 runs (12 atoms, spin-polarised): 74 s (500 k-points) and 1.8 min (1,323 k-points) on 16 vCPUs (AMD EPYC).", "Our DFT code, r²SCAN single point (12 atoms, 500 k-points, spin-polarised): 76 s on 16 vCPUs (AMD EPYC).", "Together these used 69 vCPU-minutes."]}}